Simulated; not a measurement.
{"property": "hyperfine couplings of a paramagnetic defect, as ESR and ENDOR would see them", "host": "β-Ga₂O₃", "formula": "Ga2O3", "defect": "Ca on a site of Ga next to In on a site of Ga", "symbol": "Ca_Ga–In_Ga", "charge": 1, "spin_S": "1", "lies_on": "site 2 of Ga's 2 kinds (6 O at a mean 2.00 Å in the crystal) and site 2 of Ga's 2 kinds (6 O at a mean 2.00 Å in the crystal)", "method": "Every coupling is calculated by DFT, and not measured, in the plane-wave PAW program VASP 6.6.1 (a patched build), with the tensors as in Szász, Hornos, Marsman and Gali (Phys. Rev. B 88, 075202). Each is under its method's name: the screened hybrid HSE06; DD-PBE0, an unscreened hybrid with a share of 1/ε∞ = 0.265 of exact exchange (with ε∞ from r²SCAN in our DFT code); the meta-GGA r²SCAN; or the GGA PBEsol. With less exact exchange a trapped carrier tends to spread further. The cell has 170 sites, on r²SCAN's lattice from our DFT code, with the Γ point alone, a cutoff of 405 eV and the PAW files Ca_sv_GW, Ga_d_GW, In_d and O. The starting structure and the spin came from an earlier search over sites, shapes and spins, in r²SCAN and HSE06 in our DFT code. HSE06 relaxed it at that spin, aiming at forces under 0.05 eV/Å. Each method was then made self-consistent at that one structure and spin, from HSE06's orbitals. The contact term includes VASP's perturbative term for the core's polarisation at O, which VASP finds with a GGA's potential in every method. It leaves out the frozen core's polarisation at Ca, Ga and In. No zero-field splitting is given, since this method can't give one for spins on heavier atoms or on separate anions. The calculation is scalar-relativistic, with no spin–orbit coupling, and so has no g shift and no orbital term. It has no vibrations either. Nuclear spins, moments and abundances are from EasySpin's table, after Stone (IAEA INDC(NDS)-0658 and 0650).", "lab_check": "For nuclei other than transition-metal guests' own, the method passed its check against 73 measured couplings of 45 centres: HSE06's median error in a coupling's size was 7%, with 65 within 30%. DD-PBE0's was 7%, r²SCAN's 10% and PBEsol's 19%. HSE06's median error in 16 measured quadrupole couplings' sizes was 8%, and 58 of 71 centres had the point group of their source's model. Signs weren't checked, and many of the measured values were read from abstracts or from others' tables. Another 8 measured centres have no finished calculation.", "known_error": "In tests in HSE06 on a few centres, the largest coupling of the atom with the most spin changed by up to 7% in a cell twice as large (5 centres, in SiC, AlN, Si₃N₄ and HfO₂), by up to 3% with a higher cutoff and finer grids (9 centres), and by under 1% when relaxed further (10). In the first two of those tests, weaker couplings changed by up to 11% and 6%. All of those were at the Γ point. For five more centres in smaller cells of InGaZnO₄, In₂O₃ and ZnO, three of them at a mean-value point, the higher cutoff and finer grids changed none by over 4%. In narrower gaps the spin reaches further, and the errors are larger: for Se⁺ in Si, in PBEsol, 512 sites on a mesh changed the nearest Si's coupling by about 20%, and a weaker one by over a factor of two. Each PAW file was tested on a few small radicals or free ions, against all-electron X2C in PySCF in the same functional, with the coupling's operator by our own code. Each isotope below has VASP's error in a for the worst test with s-like spin, and for the worst with pure p or d spin, whose a comes from polarisation alone, where there was such a test. Those errors are percentages of the all-electron HSE06 value, and a positive one lies on the side away from zero. With p or d spin, much of r²SCAN's and PBEsol's difference from HSE06 in a is this error in the core's treatment, so b and the atoms' spins compare the functionals more fairly. The field gradients weren't tested in that way. Quadrupole couplings of B, Zn, Ga, Ge and In may be somewhat off. Searching 61 defects again, with three times the random moves, found a lower state at 7 of their 183 stable charges (4%).", "definitions": "Couplings are for H = S·A·I, with the state's whole spin S, and include the sign of the isotope's magnetic moment. The isotropic part a is the contact term. The axial part b is half of the dipolar principal value of largest size, so an axial tensor has a + 2b along its axis and a − b across it. At g = 2, 28.0 MHz splits a line by 1 mT. Vzz is the electric field gradient's principal value of largest size, and η is |Vxx − Vyy|/|Vzz|. In the methods other than HSE06, b and Vzz are from the principal values whose axes lie nearest to HSE06's. An atom's spin is the net spin, in electrons, of all the space that is nearer to it than to any other atom, so a vacancy's is shared among its neighbours. The parts by angular momentum are those within its PAW sphere, which misses much of a diffuse orbital and can take in some of a neighbour's. Places are in Å from the defect's middle. They and the axes are in the Cartesian frame of the primitive cell below. A small v is a vacancy.", "structure_in_HSE06": {"in_words": "One Ca lies on a 6-fold site of Ga, with 6 O at 2.13 to 2.32 Å. One In lies on a 6-fold site of Ga, with 6 O at 2.07 to 2.22 Å. Those two atoms are 3.20 Å apart.", "atoms_as_element_x_y_z_spin": ["Ca -0.90 -0.77 -1.08 0.00", "In 0.90 0.77 1.08 0.00", "O 2.94 0.76 1.44 0.00", "O 0.51 2.45 2.27 0.00", "O 0.46 -0.90 2.27 0.00", "O -2.99 -0.74 -1.49 0.01", "O -1.11 0.98 0.35 0.01", "O 1.20 -0.87 -0.33 0.01", "O 1.02 2.40 -0.42 0.01", "O -0.99 -2.47 0.42 0.00", "O -0.47 -2.60 -2.42 0.85", "O -0.47 1.07 -2.41 0.86"]}, "spin_on_all_atoms_by_element": {"HSE06": {"Ca": 0.0, "Ga": -0.03, "In": 0.0, "O": 2.03}, "DD-PBE0": {"Ca": 0.0, "Ga": -0.03, "In": 0.0, "O": 2.03}, "r²SCAN": {"Ca": -0.01, "Ga": -0.04, "In": 0.0, "O": 2.04}, "PBEsol": {"Ca": -0.01, "Ga": -0.03, "In": 0.0, "O": 2.03}}, "isotopes": {"⁴³Ca": {"I": "7/2", "γ/2π_MHz/T": -2.869, "Q_barn": -0.0408, "natural_abundance_percent": 0.135, "tests_on_radicals": {"with s-like spin": {"all_electron_a_in_HSE06_MHz": -299, "VASP's_error_percent": {"HSE06": 2, "r²SCAN": 3, "PBEsol": 3}}, "VASP's_error_in_b_in_HSE06_percent": -3}}, "¹¹⁵In": {"I": "9/2", "γ/2π_MHz/T": 9.386, "Q_barn": 0.77, "natural_abundance_percent": 95.71, "tests_on_radicals": {"with s-like spin": {"all_electron_a_in_HSE06_MHz": 3007, "VASP's_error_percent": {"HSE06": -3, "r²SCAN": 0, "PBEsol": 1}}, "with pure p spin": {"all_electron_a_in_HSE06_MHz": -489, "VASP's_error_percent": {"HSE06": -3, "r²SCAN": 2, "PBEsol": -2}}, "VASP's_error_in_b_in_HSE06_percent": 0}}, "¹⁷O": {"I": "5/2", "γ/2π_MHz/T": -5.774, "Q_barn": -0.0256, "natural_abundance_percent": 0.038, "tests_on_radicals": {"with s-like spin": {"all_electron_a_in_HSE06_MHz": -275, "VASP's_error_percent": {"HSE06": 3, "r²SCAN": 15, "PBEsol": 6}}, "with pure p spin": {"all_electron_a_in_HSE06_MHz": -58.8, "VASP's_error_percent": {"HSE06": 5, "r²SCAN": 69, "PBEsol": 19}}, "VASP's_error_in_b_in_HSE06_percent": 2}}, "⁶⁹Ga": {"I": "3/2", "γ/2π_MHz/T": 10.248, "Q_barn": 0.171, "natural_abundance_percent": 60.108, "tests_on_radicals": {"with s-like spin": {"all_electron_a_in_HSE06_MHz": 1783, "VASP's_error_percent": {"HSE06": -1, "r²SCAN": -3, "PBEsol": 0}}, "with pure p spin": {"all_electron_a_in_HSE06_MHz": -310, "VASP's_error_percent": {"HSE06": 22, "r²SCAN": 31, "PBEsol": 5}}, "VASP's_error_in_b_in_HSE06_percent": -2}}}, "about_the_shells": "No symmetry was imposed on the runs. The approximate point group has those of the crystal's operations that keep the nearby atoms within 0.07 Å (0.2 Å in a flexible network, if its bonds match), and the main spins and their couplings within 15%, in HSE06 or on a mesh if one was run. Spins and tensors are averaged over it, since the supercell and its k-point often have less symmetry than the defect. Where they split like nuclei by more than that, the group found is too low. A shell is the nuclei of one element that lie about as far from the defect's middle and whose principal values match within about 5% of the largest, by symmetry or by chance. Its values are their mean, and its place, neighbours and axis are those of one of them. Only the defect's own atoms, those with the most spin and the most strongly coupled are given, and none that lies nearly as close to the defect's image in the next cell. The values are for one frozen structure, whose spin can be gathered on fewer atoms than ESR finds. A real centre that hops or tunnels between like distortions shows their average, and one on another of the host's sites may differ.", "approximate_point_group": "C1", "shells": [{"nucleus": "⁴³Ca", "count": 1, "role": "the defect's own", "place_Å": "-0.90 -0.77 -1.08", "from_the_nearest_atom_with_the_most_spin_Å": 2.32, "neighbours": "6 O at 2.13 to 2.32 Å", "spin_on_each_atom": {"HSE06": -0.003, "DD-PBE0": -0.003, "r²SCAN": -0.006, "PBEsol": -0.005}, "spin_in_its_sphere_in_HSE06": {"s": -0.002, "d": -0.003}, "isotropic_a_MHz": {"HSE06": 2.29, "DD-PBE0": 2.26, "r²SCAN": 2.77, "PBEsol": 2.12}, "axial_b_MHz": {"HSE06": -0.28, "DD-PBE0": -0.28, "r²SCAN": -0.26, "PBEsol": -0.17}, "principal_values_in_HSE06_MHz": [2.79, 2.36, 1.73], "axis_of_b_in_HSE06": "-0.01 0.99 -0.16", "quadrupole_coupling_eQVzz/h_MHz": {"HSE06": 4.52, "DD-PBE0": 4.56, "r²SCAN": 4.12, "PBEsol": 3.57}, "η_in_HSE06": 0.71}, {"nucleus": "¹¹⁵In", "count": 1, "role": "the defect's own", "place_Å": "0.90 0.77 1.08", "from_the_nearest_atom_with_the_most_spin_Å": 3.76, "neighbours": "6 O at 2.07 to 2.22 Å", "spin_on_each_atom": {"HSE06": 0.0, "DD-PBE0": 0.0, "r²SCAN": 0.0, "PBEsol": 0.0}, "isotropic_a_MHz": {"HSE06": -1.64, "DD-PBE0": -1.45, "r²SCAN": -3.55, "PBEsol": -4.75}, "axial_b_MHz": {"HSE06": 0.22, "DD-PBE0": 0.22, "r²SCAN": 0.23, "PBEsol": 0.19}, "principal_values_in_HSE06_MHz": [-1.93, -1.78, -1.2], "axis_of_b_in_HSE06": "0.31 0.24 0.92", "quadrupole_coupling_eQVzz/h_MHz": {"HSE06": 127, "DD-PBE0": 127, "r²SCAN": 121, "PBEsol": 123}, "η_in_HSE06": 0.4}, {"nucleus": "¹⁷O", "count": 1, "role": "the one with the most spin in HSE06", "place_Å": "-0.47 1.07 -2.41", "neighbours": "2 Ga at 1.91 to 2.08 Å and 1 Ca at 2.32 Å", "spin_on_each_atom": {"HSE06": 0.86, "DD-PBE0": 0.872, "r²SCAN": 0.729, "PBEsol": 0.538}, "spin_in_its_sphere_in_HSE06": {"s": 0.013, "p": 0.683}, "isotropic_a_MHz": {"HSE06": -27.5, "DD-PBE0": -28.3, "r²SCAN": -46.2, "PBEsol": -12.2}, "core's_part_of_a_in_HSE06_MHz": 53.8, "axial_b_MHz": {"HSE06": -63.4, "DD-PBE0": -64.2, "r²SCAN": -54.5, "PBEsol": -39.1}, "principal_values_in_HSE06_MHz": [-154, 36.6, 35.2], "axis_of_b_in_HSE06": "0.99 0.09 -0.12", "quadrupole_coupling_eQVzz/h_MHz": {"HSE06": -14.3, "DD-PBE0": -14.5, "r²SCAN": -11.6, "PBEsol": -7.26}, "η_in_HSE06": 0.53}, {"nucleus": "¹⁷O", "count": 1, "place_Å": "-0.47 -2.60 -2.42", "from_the_nearest_atom_with_the_most_spin_Å": 3.67, "neighbours": "2 Ga at 1.90 to 2.07 Å and 1 Ca at 2.31 Å", "spin_on_each_atom": {"HSE06": 0.846, "DD-PBE0": 0.859, "r²SCAN": 0.716, "PBEsol": 0.541}, "spin_in_its_sphere_in_HSE06": {"s": 0.013, "p": 0.674}, "isotropic_a_MHz": {"HSE06": -27.4, "DD-PBE0": -28.1, "r²SCAN": -45.9, "PBEsol": -12.6}, "core's_part_of_a_in_HSE06_MHz": 53.2, "axial_b_MHz": {"HSE06": -62.8, "DD-PBE0": -63.6, "r²SCAN": -53.9, "PBEsol": -39.6}, "principal_values_in_HSE06_MHz": [-153, 36.1, 34.7], "axis_of_b_in_HSE06": "0.99 -0.02 -0.11", "quadrupole_coupling_eQVzz/h_MHz": {"HSE06": -14.0, "DD-PBE0": -14.3, "r²SCAN": -11.4, "PBEsol": -7.39}, "η_in_HSE06": 0.58}, {"nucleus": "⁶⁹Ga", "count": 1, "place_Å": "-1.03 -2.32 -4.21", "from_the_nearest_atom_with_the_most_spin_Å": 3.88, "neighbours": "4 O at 1.80 to 1.90 Å", "spin_on_each_atom": {"HSE06": -0.005, "DD-PBE0": -0.005, "r²SCAN": -0.006, "PBEsol": -0.003}, "spin_in_its_sphere_in_HSE06": {"s": -0.004, "p": -0.009, "d": 0.006}, "isotropic_a_MHz": {"HSE06": -38.6, "DD-PBE0": -38.2, "r²SCAN": -39.2, "PBEsol": -30.2}, "axial_b_MHz": {"HSE06": 0.96, "DD-PBE0": 0.99, "r²SCAN": 0.81, "PBEsol": 0.82}, "principal_values_in_HSE06_MHz": [-40.2, -38.9, -36.6], "axis_of_b_in_HSE06": "-0.45 0.10 0.89", "quadrupole_coupling_eQVzz/h_MHz": {"HSE06": 34.3, "DD-PBE0": 34.8, "r²SCAN": 30.2, "PBEsol": 26.4}, "η_in_HSE06": 0.34}, {"nucleus": "⁶⁹Ga", "count": 1, "place_Å": "-1.03 0.81 -4.22", "from_the_nearest_atom_with_the_most_spin_Å": 1.91, "neighbours": "4 O at 1.80 to 1.91 Å", "spin_on_each_atom": {"HSE06": -0.005, "DD-PBE0": -0.005, "r²SCAN": -0.006, "PBEsol": -0.003}, "spin_in_its_sphere_in_HSE06": {"s": -0.004, "p": -0.009, "d": 0.005}, "isotropic_a_MHz": {"HSE06": -37.8, "DD-PBE0": -37.4, "r²SCAN": -38.7, "PBEsol": -29.7}, "axial_b_MHz": {"HSE06": 0.94, "DD-PBE0": 0.96, "r²SCAN": 0.8, "PBEsol": 0.83}, "principal_values_in_HSE06_MHz": [-39.4, -38.0, -35.9], "axis_of_b_in_HSE06": "-0.47 -0.12 0.87", "quadrupole_coupling_eQVzz/h_MHz": {"HSE06": 35.4, "DD-PBE0": 35.8, "r²SCAN": 31.1, "PBEsol": 26.7}, "η_in_HSE06": 0.32}, {"nucleus": "⁶⁹Ga", "count": 1, "place_Å": "-0.87 -3.95 -0.90", "from_the_nearest_atom_with_the_most_spin_Å": 5.26, "neighbours": "6 O at 1.93 to 2.07 Å", "spin_on_each_atom": {"HSE06": -0.005, "DD-PBE0": -0.005, "r²SCAN": -0.006, "PBEsol": -0.004}, "spin_in_its_sphere_in_HSE06": {"s": -0.003, "p": -0.005}, "isotropic_a_MHz": {"HSE06": -22.4, "DD-PBE0": -22.0, "r²SCAN": -22.4, "PBEsol": -19.7}, "axial_b_MHz": {"HSE06": -0.31, "DD-PBE0": -0.31, "r²SCAN": -0.3, "PBEsol": -0.17}, "principal_values_in_HSE06_MHz": [-23.0, -22.3, -21.8], "quadrupole_coupling_eQVzz/h_MHz": {"HSE06": 16.2, "DD-PBE0": 16.5, "r²SCAN": 13.7, "PBEsol": 11.3}, "η_in_HSE06": 0.74}, {"nucleus": "⁶⁹Ga", "count": 1, "place_Å": "-0.92 2.47 -0.94", "from_the_nearest_atom_with_the_most_spin_Å": 2.08, "neighbours": "6 O at 1.92 to 2.08 Å", "spin_on_each_atom": {"HSE06": -0.005, "DD-PBE0": -0.005, "r²SCAN": -0.006, "PBEsol": -0.004}, "spin_in_its_sphere_in_HSE06": {"s": -0.003, "p": -0.005}, "isotropic_a_MHz": {"HSE06": -20.5, "DD-PBE0": -20.1, "r²SCAN": -21.2, "PBEsol": -19.2}, "axial_b_MHz": {"HSE06": -0.25, "DD-PBE0": -0.25, "r²SCAN": -0.25, "PBEsol": -0.16}, "principal_values_in_HSE06_MHz": [-21.0, -20.5, -20.0], "quadrupole_coupling_eQVzz/h_MHz": {"HSE06": 18.4, "DD-PBE0": 18.7, "r²SCAN": 15.8, "PBEsol": 13.0}, "η_in_HSE06": 0.67}], "agreement_between_methods": {"about": "Each is against HSE06. The overlap is 1 − Σ|s − s′|/Σ(|s| + |s′|) over all atoms, and is 1 where their spins are the same. The counts and the mean are over the shells above that have a principal value of 5 MHz or more in HSE06, and the mean is of the changes' sizes, in the principal value whose axis lies nearest to that of HSE06's largest. DD-PBE0 has nearly HSE06's share of exact exchange in this host, so their agreement is little test.", "DD-PBE0": {"overlap_of_the_atoms'_spins": 0.99, "shells_with_the_same_sign_of_a": "6 of 6", "same_strongest_shell": true, "mean_change_in_the_largest_principal_value_percent": 1}, "r²SCAN": {"overlap_of_the_atoms'_spins": 0.87, "shells_with_the_same_sign_of_a": "6 of 6", "same_strongest_shell": true, "mean_change_in_the_largest_principal_value_percent": 1}, "PBEsol": {"overlap_of_the_atoms'_spins": 0.69, "shells_with_the_same_sign_of_a": "6 of 6", "same_strongest_shell": false, "mean_change_in_the_largest_principal_value_percent": 24}}, "host_crystal": {"space_group": "C2/m", "primitive_cell_Å": ["0.0000 3.0398 0.0000", "-1.3888 0.0000 5.6410", "6.1283 -1.5199 0.0022"], "supercell_matrix": [[-2, -2, -1], [-4, 1, 0], [1, -1, -2]], "nearest_image_Å": 12.6}, "run_times": ["a rough start in PBEsol or PBEsol+U, an HSE06 relaxation, and the couplings in HSE06 and then in the three other methods, in VASP (170 atoms): 8,098 s on 32 vCPUs (AMD EPYC)."]}